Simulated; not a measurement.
{"material": "ZrH on SiGe(110)", "family": "metallic compounds on silicon and germanium", "design": {"semiconductor": "SiGe", "face": "(110)", "contact": "ZrH"}, "name": "ZrH on SiGe(110)", "semiconductor": "SiGe", "semiconductor_face": "(110)", "contact": "ZrH", "contact_structure": "relaxed from COD 1540981", "contact_space_group": "P4_2/mmc", "spin": "none, so any magnetic order is left out", "terminating_element": null, "segregated_element": null, "method": "Periodic cells of alternating semiconductor and contact, each with two interfaces and its own orientation of the contact, which takes the strain. The learned potential PET-MAD chose each cell's endings and arrangement. Our DFT code then relaxed all but the semiconductor's middle in r²SCAN (PAW, 480 eV). A barrier joins r²SCAN's Fermi level to the bulk's HSE06 band edges through the electrostatic potential in that middle, with spin–orbit coupling in the valence edge. It and the interface energy are means of the cell's two interfaces. The interface energy is against the bulk semiconductor and the strained contact, whose strain energy is the learned potential's, at the chemical potentials given, which are in the middle of any range that is left free, and against the pure element for any added atoms. That with no reservoir has each cell at the potentials that favour it least, of those that the two crystals allow. A relaxation has settled once its forces are under 0.12 eV/Å and the next step promises under 0.03 eV, or once they are under 0.35 eV/Å and two steps have gained under 0.03 eV.", "check_against_measurements": {"summary": "This method failed its comparison with measurements on such contacts. Against published barriers of 12 compound contacts on Si and Ge, half of them sputtered nitrides and most with one reading, it was 0.30 eV off (root mean square). The difference between two contacts was 0.36 eV off, which is worse than the 0.26 eV of predicting none, and had the right sign in only 7 of 18 pairs that differ by 0.2 eV or more. Three of the nitrides, including the worst miss, had an amorphous layer at the interface, which the calculation lacks, but it fails without them too. SiGe and interface energies are unchecked. So these values are this method's, and aren't known to be a real contact's.", "properties": {}}, "notes": ["every interface is clean and at 0 K; the search lets the outer 3 to 4 Å of each crystal mix, which for a reactive metal can take up most or all of the contact, as that may be only 11 Å thick", "the search is short and can miss the lowest arrangement, and the barriers have no image lowering or band bending", "the k-mesh is shifted to leave out the zone's centre, so states at a band's very edge aren't sampled; a negative barrier means that the Fermi level lies in the band, and its size is rough", "VASP supplied the band edges' small steps from the k-mesh to the true extrema, and the spin–orbit shift", "SiGe is an ordered crystal, which stands for the alloy with equal parts"], "caution": "Some of these results are doubtful; see the notes after them.", "electron_barrier_eV": 0.58, "hole_barrier_eV": 0.45, "hse06_band_gap_eV": 1.03, "interface_energy_J_per_m2": 0.2, "interface_energy_with_no_reservoir_J_per_m2": 0.34, "values_are": "means over the cells", "cells_without_a_result": 0, "barrier_standard_error_eV": 0.11, "barrier_standard_error_is": "from these cells' scatter", "chemical_potentials_against_the_elements_eV": {"Si": 0.01, "Ge": 0.01, "Zr": -0.49, "H": -0.49}, "cells": [{"contact_face": "(100)", "contact_strains_percent": [4.5, -3.3], "area_angstrom2": 65.2, "formula": "H33Ge37Si39Zr38", "electron_barrier_eV": 0.46, "hole_barrier_eV": 0.58, "interface_energy_J_per_m2": 0.07, "rough_electron_barriers_at_the_semiconductors_upper_and_lower_faces_from_the_field_in_its_middle_eV": [0.53, 0.39], "depth_of_the_deepest_atom_whose_bonding_differs_from_the_bulks_angstrom": 4.0, "k_mesh": [4, 4, 1], "largest_force_eV_per_angstrom": 0.05, "relaxation_settled": true, "thickest_mixed_layer_angstrom": 3.8, "contact_atoms": 71, "contact_atoms_over_3.6_angstrom_from_the_semiconductors": 37, "structure_from_the_learned_potential": {"lattice_angstrom": [[3.921, 5.545, 0.0], [-7.841, 5.545, 0.0], [-3.901, 0.316, 39.022]], "species": ["H", "Zr", "Zr", "Zr", "Zr", "Zr", "Zr", "Zr", "Zr", "H", "H", "H", "H", "H", "H", "H", "H", "Zr", "Zr", "Zr", "Zr", "Si", "Si", "Ge", "Ge", "Si", "Si", "Zr", "Ge", "Ge", "Si", "Ge", "Ge", "Si", "Si", "Si", "Ge", "Ge", "Si", "Si", "Si", "Ge", "Ge", "Ge", "Si", "Si", "Si", "Ge", "Ge", "Ge", "Si", "Si", "Si", "Ge", "Ge", "Ge", "Si", "Si", "Si", "Ge", "Ge", "Ge", "Si", "Si", "Si", "Ge", "Ge", "Ge", "Si", "Si", "Si", "Ge", "Ge", "Ge", "Si", "Si", "Si", "Ge", "Ge", "Ge", "Ge", "Ge", "Si", "Si", "Si", "Ge", "Ge", "Si", "Ge", "Ge", "Si", "Zr", "Si", "Ge", "Zr", "Si", "Ge", "Si", "Si", "Zr", "Zr", "Zr", "Si", "Zr", "H", "H", "H", "Zr", "H", "H", "Zr", "Zr", "H", "Zr", "Zr", "H", "H", "Zr", "Zr", "Zr", "Zr", "Zr", "Zr", "H", "H", "H", "H", "H", "H", "H", "H", "Zr", "Zr", "Zr", "Zr", "Zr", "Zr", "Zr", "Zr", "H", "H", "H", "H", "H", "H", "H", "H"], "cartesian_positions_angstrom": [[-3.162, 3.654, -16.099], [-3.195, 9.904, -16.084], [-5.154, 7.142, -16.058], [0.696, 7.112, -16.093], [-1.222, 4.404, -16.057], [-0.319, 1.587, -14.608], [1.637, 4.356, -14.485], [-2.176, 7.15, -14.463], [-4.134, 4.407, -14.474], [-4.242, 10.598, -14.46], [-6.166, 7.817, -14.415], [-2.208, 9.273, -14.376], [1.635, 6.453, -14.382], [-4.159, 6.477, -14.36], [-0.319, 3.694, -14.343], [-0.191, 7.832, -14.335], [-2.146, 5.052, -14.274], [-3.327, 10.096, -12.657], [-5.211, 7.138, -12.658], [0.811, 7.086, -12.541], [-1.088, 4.33, -12.488], [-0.232, 1.732, -11.986], [-1.939, 7.802, -11.838], [-4.168, 4.231, -11.775], [1.804, 4.148, -11.715], [0.085, 5.318, -10.14], [3.834, 5.61, -10.071], [-3.976, 8.468, -10.047], [-2.004, 1.524, -9.964], [-5.955, 6.815, -9.736], [-3.964, 5.444, -9.734], [-1.88, 6.698, -9.628], [0.045, 4.174, -7.964], [-1.932, 2.784, -7.92], [-5.862, 8.333, -7.82], [-1.986, 8.302, -7.799], [-3.92, 9.823, -7.782], [-3.921, 4.09, -7.79], [-3.918, 5.517, -5.876], [-7.843, 5.614, -5.834], [0.006, 5.522, -5.943], [-1.968, 6.899, -5.859], [-5.845, 6.936, -5.874], [1.944, 6.96, -5.922], [-1.96, 8.317, -3.921], [-5.881, 8.317, -3.921], [-1.96, 2.772, -3.921], [-3.921, 4.158, -3.921], [-3.921, 9.703, -3.921], [0.0, 4.158, -3.921], [-3.921, 5.545, -1.96], [0.0, 0.0, -1.96], [0.0, 5.545, -1.96], [-1.96, 6.931, -1.96], [-5.881, 6.931, -1.96], [1.96, 6.931, -1.96], [-1.96, 8.317, 0.0], [-5.881, 8.317, 0.0], [-1.96, 2.772, 0.0], [-3.921, 4.158, 0.0], [-3.921, 9.703, 0.0], [0.0, 4.158, 0.0], [-3.921, 5.545, 1.96], [-7.841, 5.545, 1.96], [0.0, 5.545, 1.96], [-1.96, 6.931, 1.96], [-5.881, 6.931, 1.96], [1.96, 6.931, 1.96], [-1.96, 8.317, 3.921], [1.96, 2.772, 3.921], [-1.96, 2.772, 3.921], [-3.921, 4.158, 3.921], [-3.921, 9.703, 3.921], [0.0, 4.158, 3.921], [-3.935, 5.494, 5.982], [-7.849, 5.544, 5.859], [0.003, 5.577, 5.859], [-1.974, 6.924, 5.938], [-5.88, 6.898, 5.859], [1.971, 6.975, 5.862], [-3.853, 9.614, 7.734], [0.14, 4.285, 7.874], [-1.986, 2.829, 7.836], [-5.841, 8.304, 7.794], [-1.932, 8.244, 7.975], [-3.951, 4.19, 8.077], [1.612, 6.301, 8.975], [-7.89, 5.524, 9.574], [-5.763, 6.955, 9.785], [-2.17, 6.939, 10.033], [-0.322, 5.442, 10.268], [-0.264, 2.687, 10.168], [-4.052, 5.378, 10.323], [-3.522, 9.811, 11.567], [1.989, 6.049, 11.678], [-5.602, 8.564, 11.973], [-2.57, 3.392, 12.061], [-0.537, 7.154, 12.092], [0.507, 1.269, 12.422], [-3.156, 7.332, 12.766], [-5.054, 4.53, 12.855], [0.051, 4.281, 12.924], [-1.241, 2.008, 13.932], [-4.331, 10.377, 14.359], [-4.107, 8.214, 14.492], [1.521, 4.013, 14.589], [-6.187, 5.324, 14.552], [-6.106, 7.5, 14.624], [-4.247, 3.831, 14.637], [-0.366, 5.256, 14.722], [-0.132, 7.314, 14.708], [-2.339, 4.599, 14.747], [2.73, 5.344, 16.255], [-3.128, 7.476, 16.171], [-5.194, 4.651, 16.253], [-5.126, 6.765, 16.314], [-1.238, 3.95, 16.398], [0.734, 4.658, 16.394], [-1.204, 1.869, 16.519], [-6.099, 7.452, 18.037], [-2.242, 4.711, 18.041], [-4.142, 10.206, 17.979], [-0.285, 7.476, 17.96], [-2.26, 2.622, 18.102], [-6.137, 5.37, 17.974], [-0.268, 5.4, 18.041], [-4.144, 8.156, 17.905], [-0.178, 1.18, 18.129], [-4.19, 4.004, 17.952], [1.746, 3.968, 18.047], [-2.219, 6.771, 17.915], [-1.222, 1.914, 19.72], [-5.144, 4.689, 19.631], [0.745, 4.687, 19.673], [-3.186, 7.463, 19.589], [-6.123, 7.461, 21.3], [-2.23, 4.695, 21.302], [-4.161, 10.231, 21.252], [-0.264, 7.46, 21.271], [-2.236, 2.62, 21.336], [-6.12, 5.4, 21.282], [-0.272, 5.386, 21.304], [-4.179, 8.144, 21.248], [-0.217, 1.202, 21.325], [-4.172, 3.996, 21.302], [1.747, 3.982, 21.299], [-2.219, 6.761, 21.263]]}, "structure_relaxed_in_r2scan": {"lattice_angstrom": [[3.921, 5.545, 0.0], [-7.841, 5.545, 0.0], [-4.049, 0.275, 38.856]], "species": ["H", "Zr", "Zr", "Zr", "Zr", "Zr", "Zr", "Zr", "Zr", "H", "H", "H", "H", "H", "H", "H", "H", "Zr", "Zr", "Zr", "Zr", "Si", "Si", "Ge", "Ge", "Si", "Si", "Zr", "Ge", "Ge", "Si", "Ge", "Ge", "Si", "Si", "Si", "Ge", "Ge", "Si", "Si", "Si", "Ge", "Ge", "Ge", "Si", "Si", "Si", "Ge", "Ge", "Ge", "Si", "Si", "Si", "Ge", "Ge", "Ge", "Si", "Si", "Si", "Ge", "Ge", "Ge", "Si", "Si", "Si", "Ge", "Ge", "Ge", "Si", "Si", "Si", "Ge", "Ge", "Ge", "Si", "Si", "Si", "Ge", "Ge", "Ge", "Ge", "Ge", "Si", "Si", "Si", "Ge", "Ge", "Si", "Ge", "Ge", "Si", "Zr", "Si", "Ge", "Zr", "Si", "Ge", "Si", "Si", "Zr", "Zr", "Zr", "Si", "Zr", "H", "H", "H", "Zr", "H", "H", "Zr", "Zr", "H", "Zr", "Zr", "H", "H", "Zr", "Zr", "Zr", "Zr", "Zr", "Zr", "H", "H", "H", "H", "H", "H", "H", "H", "Zr", "Zr", "Zr", "Zr", "Zr", "Zr", "Zr", "Zr", "H", "H", "H", "H", "H", "H", "H", "H"], "cartesian_positions_angstrom": [[-3.001, 3.514, -15.964], [-3.05, 9.792, -15.95], [-5.031, 7.024, -15.914], [0.816, 6.98, -15.909], [-1.078, 4.285, -15.884], [-0.17, 1.486, -14.464], [1.815, 4.26, -14.352], [-2.033, 6.975, -14.324], [-4.035, 4.282, -14.415], [-4.097, 10.516, -14.323], [-5.976, 7.711, -14.224], [-2.08, 9.133, -14.249], [1.77, 6.337, -14.172], [-3.977, 6.31, -14.295], [-0.155, 3.541, -14.163], [-0.114, 7.713, -14.194], [-2.054, 4.876, -14.137], [-3.152, 10.067, -12.555], [-4.83, 6.975, -12.566], [0.644, 6.831, -12.403], [-1.121, 3.921, -12.319], [0.226, 1.604, -11.86], [-2.019, 7.732, -11.771], [-4.166, 4.119, -11.728], [1.882, 3.966, -11.636], [0.033, 5.215, -10.111], [3.71, 5.527, -10.068], [-3.917, 8.381, -9.942], [-1.976, 1.608, -10.001], [-6.026, 6.733, -9.746], [-3.945, 5.466, -9.766], [-1.809, 6.683, -9.556], [0.04, 4.17, -7.926], [-1.94, 2.778, -7.892], [-5.887, 8.288, -7.826], [-1.963, 8.338, -7.762], [-3.964, 9.798, -7.739], [-3.905, 4.129, -7.802], [-3.913, 5.53, -5.873], [-7.861, 5.612, -5.816], [0.008, 5.523, -5.919], [-1.956, 6.913, -5.854], [-5.858, 6.926, -5.873], [1.933, 6.959, -5.904], [-1.96, 8.317, -3.921], [-5.881, 8.317, -3.921], [-1.96, 2.772, -3.921], [-3.921, 4.158, -3.921], [-3.921, 9.703, -3.921], [0.0, 4.158, -3.921], [-3.921, 5.545, -1.96], [0.0, 0.0, -1.96], [0.0, 5.545, -1.96], [-1.96, 6.931, -1.96], [-5.881, 6.931, -1.96], [1.96, 6.931, -1.96], [-1.96, 8.317, 0.0], [-5.881, 8.317, 0.0], [-1.96, 2.772, 0.0], [-3.921, 4.158, 0.0], [-3.921, 9.703, 0.0], [0.0, 4.158, 0.0], [-3.921, 5.545, 1.96], [-7.841, 5.545, 1.96], [0.0, 5.545, 1.96], [-1.96, 6.931, 1.96], [-5.881, 6.931, 1.96], [1.96, 6.931, 1.96], [-1.96, 8.317, 3.921], [1.96, 2.772, 3.921], [-1.96, 2.772, 3.921], [-3.921, 4.158, 3.921], [-3.921, 9.703, 3.921], [0.0, 4.158, 3.921], [-3.932, 5.514, 5.953], [-7.843, 5.541, 5.858], [0.003, 5.584, 5.838], [-1.966, 6.928, 5.922], [-5.885, 6.914, 5.869], [1.973, 6.968, 5.867], [-3.862, 9.616, 7.734], [0.114, 4.307, 7.845], [-1.952, 2.871, 7.803], [-5.86, 8.314, 7.803], [-1.923, 8.255, 7.945], [-3.943, 4.211, 8.028], [1.807, 6.393, 9.017], [-7.757, 5.506, 9.596], [-5.69, 6.958, 9.817], [-2.101, 6.952, 10.021], [-0.225, 5.468, 10.14], [-0.162, 2.712, 10.11], [-3.978, 5.368, 10.252], [-3.472, 9.754, 11.586], [2.039, 5.972, 11.672], [-5.566, 8.532, 12.027], [-2.51, 3.258, 12.005], [-0.48, 7.115, 12.087], [0.538, 1.212, 12.378], [-3.061, 7.321, 12.839], [-4.958, 4.458, 12.766], [0.019, 4.296, 12.816], [-1.151, 1.964, 13.958], [-4.418, 10.292, 14.297], [-4.108, 8.104, 14.525], [1.537, 3.857, 14.57], [-6.178, 5.184, 14.489], [-6.045, 7.338, 14.584], [-4.234, 3.692, 14.587], [-0.391, 5.095, 14.705], [-0.104, 7.12, 14.732], [-2.357, 4.476, 14.761], [2.678, 5.152, 16.244], [-3.158, 7.301, 16.175], [-5.252, 4.446, 16.201], [-5.151, 6.562, 16.275], [-1.275, 3.766, 16.381], [0.708, 4.441, 16.33], [-1.244, 1.652, 16.512], [-6.133, 7.26, 18.034], [-2.266, 4.522, 18.072], [-4.159, 9.998, 17.997], [-0.33, 7.302, 17.937], [-2.301, 2.459, 18.072], [-6.148, 5.187, 17.932], [-0.309, 5.22, 17.98], [-4.181, 7.949, 17.903], [-0.197, 0.964, 18.096], [-4.215, 3.828, 17.915], [1.729, 3.777, 17.983], [-2.252, 6.579, 17.908], [-1.228, 1.761, 19.693], [-5.15, 4.517, 19.614], [0.727, 4.541, 19.607], [-3.192, 7.283, 19.596], [-6.118, 7.305, 21.262], [-2.226, 4.544, 21.292], [-4.172, 10.079, 21.191], [-0.272, 7.322, 21.241], [-2.248, 2.476, 21.303], [-6.128, 5.232, 21.275], [-0.272, 5.245, 21.26], [-4.178, 7.998, 21.256], [-0.214, 1.047, 21.3], [-4.173, 3.842, 21.286], [1.733, 3.828, 21.248], [-2.214, 6.611, 21.272]]}}, {"contact_face": "(001)", "contact_strains_percent": [6.9, -3.7], "area_angstrom2": 87.0, "formula": "H42Ge52Si53Zr41", "electron_barrier_eV": 0.48, "hole_barrier_eV": 0.55, "interface_energy_J_per_m2": 0.16, "rough_electron_barriers_at_the_semiconductors_upper_and_lower_faces_from_the_field_in_its_middle_eV": [0.28, 0.69], "k_mesh": [4, 2, 1], "largest_force_eV_per_angstrom": 0.078, "relaxation_settled": true, "thickest_mixed_layer_angstrom": 1.6, "contact_atoms": 83, "contact_atoms_over_3.6_angstrom_from_the_semiconductors": 41, "structure_from_the_learned_potential": {"lattice_angstrom": [[3.921, 5.545, 0.0], [-11.762, 5.545, 0.0], [-1.068, 4.036, 37.455]], "species": ["H", "H", "H", "H", "H", "H", "H", "H", "H", "H", "H", "H", "H", "Zr", "Zr", "Zr", "Zr", "Zr", "Zr", "Zr", "Zr", "Si", "Si", "Si", "Ge", "Ge", "Si", "Ge", "Ge", "Si", "Ge", "Ge", "Ge", "Si", "Si", "Si", "Ge", "Si", "Si", "Si", "Si", "Ge", "Si", "Ge", "Ge", "Ge", "Si", "Si", "Si", "Si", "Ge", "Ge", "Ge", "Ge", "Si", "Si", "Si", "Si", "Ge", "Ge", "Ge", "Ge", "Si", "Si", "Si", "Si", "Ge", "Ge", "Ge", "Ge", "Si", "Si", "Si", "Si", "Ge", "Ge", "Ge", "Ge", "Si", "Si", "Si", "Si", "Ge", "Ge", "Ge", "Ge", "Si", "Si", "Si", "Si", "Ge", "Ge", "Ge", "Ge", "Si", "Si", "Si", "Si", "Ge", "Ge", "Ge", "Ge", "Ge", "Si", "Ge", "Si", "Ge", "Si", "Si", "Ge", "Ge", "Si", "Si", "Ge", "Si", "Ge", "Ge", "Si", "Zr", "Si", "Ge", "Ge", "Si", "Si", "Ge", "Ge", "Si", "Zr", "Zr", "Zr", "Zr", "Zr", "Zr", "Zr", "Zr", "H", "H", "H", "H", "H", "H", "H", "H", "H", "H", "H", "H", "H", "Zr", "Zr", "Zr", "Zr", "Zr", "Zr", "Zr", "Zr", "H", "H", "H", "H", "H", "H", "H", "H", "Zr", "Zr", "Zr", "Zr", "Zr", "Zr", "Zr", "Zr", "H", "H", "H", "H", "H", "H", "H", "H", "Zr", "Zr", "Zr", "Zr", "Zr", "Zr", "Zr", "Zr"], "cartesian_positions_angstrom": [[-3.576, 7.719, -15.941], [-4.594, 4.317, -15.188], [-9.047, 8.528, -15.154], [-4.826, 9.379, -15.15], [-1.964, 2.263, -15.086], [-0.621, 7.19, -15.151], [-6.655, 6.498, -15.111], [2.402, 5.528, -15.097], [-11.138, 5.862, -15.07], [-2.336, 4.474, -15.029], [-6.929, 9.007, -15.042], [-8.906, 6.24, -15.013], [-3.524, 6.228, -14.268], [-3.635, 8.237, -13.953], [-3.584, 3.0, -13.961], [1.502, 4.076, -13.945], [-0.613, 1.382, -13.756], [-5.484, 5.459, -13.749], [-1.494, 5.861, -13.769], [-7.781, 7.586, -13.744], [-9.854, 4.866, -13.745], [0.888, 6.293, -12.668], [-10.045, 7.399, -12.227], [-5.621, 7.891, -12.15], [-8.087, 10.016, -12.11], [-7.631, 4.746, -12.02], [-5.725, 2.767, -12.002], [0.05, 3.964, -11.706], [-3.783, 4.41, -11.682], [-2.022, 2.74, -11.642], [-9.863, 6.826, -9.879], [-1.881, 7.026, -9.875], [-5.835, 7.064, -9.861], [-7.902, 10.952, -9.884], [-7.781, 5.616, -9.82], [-0.012, 5.485, -9.789], [-1.978, 1.311, -9.698], [-3.876, 5.678, -9.708], [-9.842, 8.248, -7.914], [-1.916, 8.355, -7.869], [-5.855, 8.372, -7.869], [-7.797, 4.193, -7.877], [-1.972, 2.759, -7.788], [-7.884, 9.644, -7.878], [-3.886, 4.198, -7.806], [-0.01, 4.127, -7.808], [-7.827, 5.558, -5.892], [-3.911, 5.576, -5.859], [-0.011, -0.032, -5.91], [-0.005, 5.54, -5.873], [-5.87, 6.959, -5.904], [-1.944, 6.953, -5.9], [-9.814, 6.914, -5.904], [-1.961, 1.365, -5.853], [-5.881, 8.317, -3.921], [-5.881, 2.772, -3.921], [1.96, 2.772, -3.921], [-1.96, 2.772, -3.921], [-7.841, 4.158, -3.921], [-3.921, 4.158, -3.921], [-7.841, 9.703, -3.921], [0.0, 4.158, -3.921], [-7.841, 5.545, -1.96], [-3.921, 5.545, -1.96], [0.0, 0.0, -1.96], [0.0, 5.545, -1.96], [-5.881, 6.931, -1.96], [-1.96, 6.931, -1.96], [-9.802, 6.931, -1.96], [-1.96, 1.386, -1.96], [-5.881, 8.317, 0.0], [-5.881, 2.772, 0.0], [1.96, 2.772, 0.0], [-1.96, 2.772, 0.0], [-7.841, 4.158, 0.0], [-3.921, 4.158, 0.0], [-7.841, 9.703, 0.0], [0.0, 4.158, 0.0], [-7.841, 5.545, 1.96], [-3.921, 5.545, 1.96], [0.0, 0.0, 1.96], [0.0, 5.545, 1.96], [-5.881, 6.931, 1.96], [-1.96, 6.931, 1.96], [-9.802, 6.931, 1.96], [-1.96, 1.386, 1.96], [-5.881, 8.317, 3.921], [-5.881, 2.772, 3.921], [1.96, 2.772, 3.921], [-1.96, 2.772, 3.921], [-7.841, 4.158, 3.921], [-3.921, 4.158, 3.921], [-7.841, 9.703, 3.921], [0.0, 4.158, 3.921], [-7.87, 5.531, 5.885], [-3.954, 5.546, 5.869], [0.015, -0.028, 5.938], [0.034, 5.569, 5.873], [-5.92, 6.922, 5.886], [-1.976, 6.902, 5.855], [-9.805, 6.934, 5.914], [-1.915, 1.388, 5.868], [-3.906, 4.073, 7.767], [-1.856, 2.818, 7.784], [0.093, 4.192, 7.826], [-5.948, 2.807, 7.78], [-7.967, 4.135, 7.851], [-9.775, 8.31, 7.904], [-5.969, 8.257, 7.882], [-7.841, 9.745, 7.979], [-1.975, 6.765, 9.56], [0.129, 5.714, 9.674], [-3.967, 5.492, 9.674], [-1.875, 1.592, 9.791], [-8.045, 5.506, 9.834], [-5.979, 6.831, 9.82], [-9.58, 7.362, 10.16], [3.557, 5.258, 10.221], [-6.005, 3.812, 10.63], [-9.023, 9.19, 11.739], [-3.774, 4.73, 11.965], [0.258, 5.362, 11.992], [-1.652, 2.7, 11.984], [-1.856, 7.156, 12.026], [-11.003, 6.474, 11.995], [-8.279, 4.39, 12.029], [-6.211, 7.218, 12.175], [-8.586, 6.852, 13.492], [-6.653, 9.56, 13.515], [2.5, 5.935, 13.635], [-3.988, 7.518, 13.593], [-3.843, 2.398, 13.636], [-6.022, 4.797, 13.623], [0.584, 3.182, 13.654], [-1.835, 5.102, 13.754], [-9.571, 5.399, 14.775], [-0.375, 1.782, 14.882], [-5.074, 6.149, 14.866], [1.578, 4.55, 14.887], [-5.397, 8.531, 14.84], [-0.834, 6.574, 14.941], [-7.4, 5.77, 14.852], [-7.899, 10.517, 14.892], [-2.838, 3.792, 14.968], [-9.815, 7.742, 14.904], [-2.561, 1.44, 14.986], [-4.985, 3.583, 14.952], [-2.983, 6.346, 14.984], [-8.839, 9.116, 16.167], [0.413, 5.585, 16.235], [-2.019, 7.745, 16.202], [-8.339, 4.312, 16.145], [-10.81, 6.356, 16.172], [-1.546, 2.846, 16.247], [-3.986, 4.967, 16.237], [-6.401, 7.129, 16.138], [-7.865, 10.519, 17.35], [-2.541, 1.462, 17.404], [-4.948, 3.565, 17.403], [-7.331, 5.68, 17.328], [-9.855, 7.759, 17.345], [-0.578, 4.233, 17.391], [-2.988, 6.352, 17.394], [-5.386, 8.463, 17.347], [-6.631, 9.478, 18.608], [2.692, 6.03, 18.626], [-3.736, 2.532, 18.68], [-6.207, 4.568, 18.648], [-8.597, 6.721, 18.554], [0.713, 3.256, 18.63], [-1.774, 5.309, 18.66], [-4.236, 7.364, 18.638], [-7.799, 10.574, 19.87], [-2.425, 1.549, 19.898], [-5.002, 3.524, 19.958], [-7.49, 5.551, 19.847], [-9.756, 7.801, 19.871], [-0.482, 4.335, 19.908], [-3.032, 6.302, 19.938], [-5.5, 8.362, 19.886], [-8.791, 9.233, 21.063], [0.511, 5.715, 21.085], [-2.026, 7.667, 21.153], [-8.471, 4.18, 21.114], [-10.711, 6.405, 21.044], [-1.419, 2.927, 21.063], [-4.048, 4.902, 21.138], [-6.604, 6.978, 21.014]]}, "structure_relaxed_in_r2scan": {"lattice_angstrom": [[3.921, 5.545, 0.0], [-11.762, 5.545, 0.0], [-1.093, 4.07, 37.368]], "species": ["H", "H", "H", "H", "H", "H", "H", "H", "H", "H", "H", "H", "H", "Zr", "Zr", "Zr", "Zr", "Zr", "Zr", "Zr", "Zr", "Si", "Si", "Si", "Ge", "Ge", "Si", "Ge", "Ge", "Si", "Ge", "Ge", "Ge", "Si", "Si", "Si", "Ge", "Si", "Si", "Si", "Si", "Ge", "Si", "Ge", "Ge", "Ge", "Si", "Si", "Si", "Si", "Ge", "Ge", "Ge", "Ge", "Si", "Si", "Si", "Si", "Ge", "Ge", "Ge", "Ge", "Si", "Si", "Si", "Si", "Ge", "Ge", "Ge", "Ge", "Si", "Si", "Si", "Si", "Ge", "Ge", "Ge", "Ge", "Si", "Si", "Si", "Si", "Ge", "Ge", "Ge", "Ge", "Si", "Si", "Si", "Si", "Ge", "Ge", "Ge", "Ge", "Si", "Si", "Si", "Si", "Ge", "Ge", "Ge", "Ge", "Ge", "Si", "Ge", "Si", "Ge", "Si", "Si", "Ge", "Ge", "Si", "Si", "Ge", "Si", "Ge", "Ge", "Si", "Zr", "Si", "Ge", "Ge", "Si", "Si", "Ge", "Ge", "Si", "Zr", "Zr", "Zr", "Zr", "Zr", "Zr", "Zr", "Zr", "H", "H", "H", "H", "H", "H", "H", "H", "H", "H", "H", "H", "H", "Zr", "Zr", "Zr", "Zr", "Zr", "Zr", "Zr", "Zr", "H", "H", "H", "H", "H", "H", "H", "H", "Zr", "Zr", "Zr", "Zr", "Zr", "Zr", "Zr", "Zr", "H", "H", "H", "H", "H", "H", "H", "H", "Zr", "Zr", "Zr", "Zr", "Zr", "Zr", "Zr", "Zr"], "cartesian_positions_angstrom": [[-3.569, 7.709, -15.927], [-4.592, 4.292, -15.196], [-9.046, 8.534, -15.164], [-4.789, 9.354, -15.174], [-1.996, 2.242, -15.058], [-0.616, 7.168, -15.046], [-6.65, 6.461, -15.164], [2.422, 5.48, -15.01], [-11.113, 5.863, -15.083], [-2.356, 4.453, -14.996], [-6.915, 8.966, -15.026], [-8.861, 6.191, -15.008], [-3.53, 6.218, -14.237], [-3.612, 8.211, -13.931], [-3.584, 3.019, -13.916], [1.529, 4.002, -13.864], [-0.606, 1.419, -13.753], [-5.475, 5.462, -13.759], [-1.572, 5.773, -13.679], [-7.78, 7.519, -13.787], [-9.851, 4.822, -13.789], [0.882, 6.272, -12.748], [-10.021, 7.24, -12.295], [-5.64, 7.879, -12.165], [-8.041, 9.931, -12.083], [-7.649, 4.809, -12.065], [-5.732, 2.788, -11.986], [0.03, 4.056, -11.667], [-3.727, 4.45, -11.67], [-2.014, 2.742, -11.619], [-9.861, 6.839, -9.899], [-1.889, 7.084, -9.838], [-5.858, 7.083, -9.859], [-7.876, 10.939, -9.865], [-7.789, 5.615, -9.819], [-0.029, 5.531, -9.743], [-1.961, 1.308, -9.694], [-3.882, 5.714, -9.69], [-9.846, 8.263, -7.918], [-1.921, 8.382, -7.828], [-5.856, 8.372, -7.851], [-7.807, 4.204, -7.865], [-1.966, 2.766, -7.791], [-7.883, 9.646, -7.858], [-3.881, 4.21, -7.81], [-0.012, 4.141, -7.805], [-7.835, 5.563, -5.89], [-3.909, 5.574, -5.857], [-0.016, -0.027, -5.904], [-0.003, 5.54, -5.867], [-5.87, 6.959, -5.899], [-1.943, 6.953, -5.889], [-9.819, 6.924, -5.911], [-1.964, 1.373, -5.857], [-5.881, 8.317, -3.921], [-5.881, 2.772, -3.921], [1.96, 2.772, -3.921], [-1.96, 2.772, -3.921], [-7.841, 4.158, -3.921], [-3.921, 4.158, -3.921], [-7.841, 9.703, -3.921], [0.0, 4.158, -3.921], [-7.841, 5.545, -1.96], [-3.921, 5.545, -1.96], [0.0, 0.0, -1.96], [0.0, 5.545, -1.96], [-5.881, 6.931, -1.96], [-1.96, 6.931, -1.96], [-9.802, 6.931, -1.96], [-1.96, 1.386, -1.96], [-5.881, 8.317, 0.0], [-5.881, 2.772, 0.0], [1.96, 2.772, 0.0], [-1.96, 2.772, 0.0], [-7.841, 4.158, 0.0], [-3.921, 4.158, 0.0], [-7.841, 9.703, 0.0], [0.0, 4.158, 0.0], [-7.841, 5.545, 1.96], [-3.921, 5.545, 1.96], [0.0, 0.0, 1.96], [0.0, 5.545, 1.96], [-5.881, 6.931, 1.96], [-1.96, 6.931, 1.96], [-9.802, 6.931, 1.96], [-1.96, 1.386, 1.96], [-5.881, 8.317, 3.921], [-5.881, 2.772, 3.921], [1.96, 2.772, 3.921], [-1.96, 2.772, 3.921], [-7.841, 4.158, 3.921], [-3.921, 4.158, 3.921], [-7.841, 9.703, 3.921], [0.0, 4.158, 3.921], [-7.864, 5.527, 5.881], [-3.966, 5.544, 5.877], [0.011, -0.015, 5.934], [0.045, 5.563, 5.877], [-5.923, 6.935, 5.897], [-1.97, 6.882, 5.832], [-9.8, 6.936, 5.917], [-1.919, 1.406, 5.869], [-3.922, 4.085, 7.788], [-1.868, 2.842, 7.78], [0.098, 4.204, 7.837], [-5.929, 2.76, 7.738], [-7.931, 4.116, 7.832], [-9.776, 8.301, 7.925], [-5.963, 8.27, 7.892], [-7.841, 9.766, 7.995], [-1.969, 6.771, 9.548], [0.134, 5.734, 9.68], [-3.95, 5.507, 9.714], [-1.891, 1.655, 9.808], [-7.984, 5.484, 9.799], [-5.958, 6.853, 9.856], [-9.508, 7.334, 10.172], [3.478, 5.251, 10.219], [-5.996, 3.801, 10.628], [-8.954, 9.147, 11.768], [-3.851, 4.824, 12.066], [0.308, 5.405, 12.012], [-1.573, 2.697, 12.023], [-1.839, 7.162, 12.039], [-10.964, 6.393, 11.973], [-8.288, 4.369, 12.042], [-6.261, 7.171, 12.22], [-8.613, 6.818, 13.488], [-6.657, 9.538, 13.514], [2.515, 5.914, 13.606], [-4.01, 7.479, 13.578], [-3.784, 2.431, 13.613], [-6.091, 4.748, 13.646], [0.628, 3.164, 13.595], [-1.764, 5.107, 13.762], [-9.574, 5.385, 14.75], [-0.353, 1.771, 14.79], [-5.088, 6.105, 14.824], [1.581, 4.552, 14.844], [-5.392, 8.514, 14.855], [-0.806, 6.608, 14.897], [-7.396, 5.768, 14.878], [-7.896, 10.502, 14.884], [-2.817, 3.8, 14.911], [-9.826, 7.74, 14.896], [-2.546, 1.437, 14.979], [-4.97, 3.572, 14.956], [-2.97, 6.321, 14.988], [-8.844, 9.103, 16.104], [0.409, 5.59, 16.199], [-2.036, 7.752, 16.17], [-8.323, 4.31, 16.094], [-10.829, 6.357, 16.096], [-1.518, 2.835, 16.183], [-3.979, 4.961, 16.191], [-6.39, 7.14, 16.083], [-7.884, 10.524, 17.275], [-2.552, 1.493, 17.361], [-4.941, 3.56, 17.349], [-7.329, 5.684, 17.263], [-9.851, 7.741, 17.273], [-0.59, 4.245, 17.358], [-2.999, 6.351, 17.354], [-5.366, 8.453, 17.282], [-6.63, 9.478, 18.525], [2.705, 6.076, 18.569], [-3.74, 2.554, 18.665], [-6.218, 4.551, 18.591], [-8.584, 6.715, 18.502], [0.713, 3.249, 18.561], [-1.785, 5.328, 18.65], [-4.248, 7.343, 18.623], [-7.793, 10.579, 19.813], [-2.402, 1.579, 19.875], [-5.028, 3.532, 19.948], [-7.482, 5.532, 19.816], [-9.764, 7.79, 19.815], [-0.46, 4.359, 19.875], [-3.053, 6.303, 19.947], [-5.529, 8.366, 19.856], [-8.778, 9.221, 20.978], [0.524, 5.762, 21.042], [-2.011, 7.661, 21.195], [-8.504, 4.192, 21.084], [-10.722, 6.406, 21.003], [-1.398, 2.978, 21.045], [-4.082, 4.879, 21.189], [-6.618, 6.951, 21.006]]}}, {"contact_face": "(001)", "contact_strains_percent": [4.5, -1.5], "area_angstrom2": 65.2, "formula": "H33Ge41Si39Zr34", "electron_barrier_eV": 0.8, "hole_barrier_eV": 0.23, "interface_energy_J_per_m2": 0.38, "rough_electron_barriers_at_the_semiconductors_upper_and_lower_faces_from_the_field_in_its_middle_eV": [0.71, 0.89], "k_mesh": [4, 4, 1], "largest_force_eV_per_angstrom": 0.049, "relaxation_settled": true, "thickest_mixed_layer_angstrom": 1.4, "contact_atoms": 67, "contact_atoms_over_3.6_angstrom_from_the_semiconductors": 36, "structure_from_the_learned_potential": {"lattice_angstrom": [[3.921, 5.545, 0.0], [-7.841, 5.545, 0.0], [-4.519, 1.951, 39.64]], "species": ["H", "H", "H", "H", "H", "H", "H", "H", "H", "Ge", "Zr", "Zr", "Zr", "Zr", "Zr", "Ge", "Si", "Ge", "Ge", "Si", "Si", "Ge", "Ge", "Si", "Si", "Si", "Ge", "Si", "Si", "Ge", "Ge", "Si", "Ge", "Si", "Si", "Si", "Ge", "Ge", "Ge", "Si", "Si", "Si", "Ge", "Ge", "Ge", "Si", "Si", "Si", "Ge", "Ge", "Ge", "Si", "Si", "Si", "Ge", "Ge", "Ge", "Si", "Si", "Si", "Ge", "Ge", "Ge", "Si", "Si", "Si", "Ge", "Ge", "Ge", "Si", "Si", "Si", "Ge", "Ge", "Ge", "Ge", "Ge", "Si", "Ge", "Si", "Si", "Si", "Ge", "Si", "Ge", "Si", "Ge", "Ge", "Si", "Ge", "Si", "Ge", "Si", "Zr", "Ge", "Zr", "Zr", "Zr", "Zr", "H", "H", "H", "H", "H", "H", "Zr", "Zr", "Zr", "Zr", "Zr", "Zr", "H", "H", "H", "H", "H", "H", "Zr", "Zr", "Zr", "Zr", "Zr", "Zr", "H", "H", "H", "H", "H", "H", "Zr", "Zr", "Zr", "Zr", "Zr", "Zr", "H", "H", "H", "H", "H", "H", "Zr", "Zr", "Zr", "Zr", "Zr", "Zr"], "cartesian_positions_angstrom": [[-6.054, 7.297, -17.267], [1.077, 6.312, -17.319], [-0.827, 3.509, -14.872], [-4.464, 7.06, -15.109], [1.403, 4.026, -14.784], [-0.521, 1.284, -14.785], [-3.511, 5.32, -14.896], [-1.23, 5.91, -14.802], [-3.179, 3.017, -14.816], [-2.743, 9.147, -14.528], [-0.478, 7.424, -13.589], [2.597, 5.275, -13.62], [0.473, 2.644, -13.448], [-2.182, 4.455, -13.634], [-4.25, 7.256, -13.042], [-6.463, 5.664, -12.984], [-1.929, 2.076, -12.21], [0.139, 5.07, -12.175], [-4.32, 4.391, -11.963], [-2.101, 8.196, -11.55], [-3.938, 9.674, -11.559], [-5.869, 7.055, -10.078], [-1.933, 1.424, -9.84], [-3.998, 5.528, -9.833], [0.04, 5.575, -9.823], [-3.886, 11.119, -9.725], [-1.967, 6.847, -9.62], [-5.855, 8.304, -7.964], [-1.948, 2.804, -7.893], [0.037, 4.15, -7.893], [-3.95, 4.135, -7.856], [-1.987, 8.302, -7.747], [-3.913, 9.717, -7.791], [-3.934, 5.536, -5.894], [-7.843, 5.57, -5.86], [0.021, 5.528, -5.905], [-1.953, 6.894, -5.834], [-5.875, 6.955, -5.932], [1.96, 6.957, -5.908], [-1.96, 8.317, -3.921], [-5.881, 8.317, -3.921], [-1.96, 2.772, -3.921], [-3.921, 4.158, -3.921], [-3.921, 9.703, -3.921], [0.0, 4.158, -3.921], [-3.921, 5.545, -1.96], [0.0, 0.0, -1.96], [0.0, 5.545, -1.96], [-1.96, 6.931, -1.96], [-5.881, 6.931, -1.96], [1.96, 6.931, -1.96], [-1.96, 8.317, 0.0], [-5.881, 8.317, 0.0], [-1.96, 2.772, 0.0], [-3.921, 4.158, 0.0], [-3.921, 9.703, 0.0], [0.0, 4.158, 0.0], [-3.921, 5.545, 1.96], [-7.841, 5.545, 1.96], [0.0, 5.545, 1.96], [-1.96, 6.931, 1.96], [-5.881, 6.931, 1.96], [1.96, 6.931, 1.96], [-1.96, 8.317, 3.921], [1.96, 2.772, 3.921], [-1.96, 2.772, 3.921], [-3.921, 4.158, 3.921], [-3.921, 9.703, 3.921], [0.0, 4.158, 3.921], [-3.918, 5.518, 5.913], [-7.863, 5.549, 5.867], [0.006, 5.566, 5.871], [-1.966, 6.928, 5.889], [-5.885, 6.903, 5.86], [1.963, 6.968, 5.925], [-3.952, 9.662, 7.785], [0.02, 4.203, 7.836], [1.919, 2.749, 7.8], [-3.929, 4.135, 7.906], [-1.98, 8.309, 7.858], [-1.924, 2.793, 7.938], [0.042, 5.651, 9.756], [-5.951, 6.882, 9.73], [-3.948, 10.971, 9.774], [-1.992, 6.914, 9.798], [-3.966, 5.527, 9.875], [-1.86, 1.461, 9.976], [-3.874, 9.441, 11.675], [1.819, 2.781, 11.673], [0.168, 4.516, 11.818], [-2.102, 7.687, 12.091], [-4.152, 4.773, 12.14], [-1.408, 2.518, 12.29], [2.454, 5.444, 13.566], [0.644, 1.577, 13.548], [0.162, 7.849, 13.628], [-1.831, 5.081, 13.634], [-4.446, 7.185, 13.679], [-2.356, 9.895, 13.827], [1.451, 6.771, 14.84], [-3.124, 6.091, 14.879], [-1.075, 8.775, 14.954], [-0.579, 4.165, 14.926], [-3.921, 10.58, 14.991], [1.662, 4.359, 15.02], [-1.468, 2.714, 16.014], [0.405, 5.504, 16.133], [-4.045, 4.658, 16.172], [-2.126, 7.417, 16.165], [-6.717, 6.424, 16.181], [-4.722, 9.212, 16.232], [-5.724, 7.803, 17.32], [-3.078, 6.035, 17.35], [-0.548, 4.078, 17.289], [-3.724, 10.582, 17.364], [-1.112, 8.796, 17.344], [1.47, 6.902, 17.281], [0.773, 3.166, 18.561], [-4.408, 6.914, 18.612], [-1.791, 5.056, 18.579], [2.763, 5.964, 18.576], [-2.411, 9.691, 18.632], [0.194, 7.844, 18.573], [-5.767, 7.809, 19.847], [-3.069, 6.002, 19.871], [-0.5, 4.106, 19.842], [-3.792, 10.572, 19.858], [-1.09, 8.76, 19.874], [1.473, 6.889, 19.84], [-4.807, 9.189, 21.044], [-2.058, 7.37, 21.063], [0.484, 5.503, 21.032], [-6.718, 6.41, 21.051], [-4.066, 4.629, 21.066], [-1.453, 2.704, 21.045], [-5.787, 7.805, 22.283], [-3.084, 6.012, 22.283], [-0.502, 4.134, 22.252], [-3.744, 10.546, 22.232], [-1.054, 8.732, 22.283], [1.486, 6.88, 22.28], [0.694, 3.15, 23.563], [-4.43, 6.91, 23.533], [-1.754, 5.108, 23.581], [2.805, 5.894, 23.484], [-2.431, 9.613, 23.504], [0.258, 7.862, 23.607]]}, "structure_relaxed_in_r2scan": {"lattice_angstrom": [[3.921, 5.545, 0.0], [-7.841, 5.545, 0.0], [-4.663, 1.797, 39.488]], "species": ["H", "H", "H", "H", "H", "H", "H", "H", "H", "Ge", "Zr", "Zr", "Zr", "Zr", "Zr", "Ge", "Si", "Ge", "Ge", "Si", "Si", "Ge", "Ge", "Si", "Si", "Si", "Ge", "Si", "Si", "Ge", "Ge", "Si", "Ge", "Si", "Si", "Si", "Ge", "Ge", "Ge", "Si", "Si", "Si", "Ge", "Ge", "Ge", "Si", "Si", "Si", "Ge", "Ge", "Ge", "Si", "Si", "Si", "Ge", "Ge", "Ge", "Si", "Si", "Si", "Ge", "Ge", "Ge", "Si", "Si", "Si", "Ge", "Ge", "Ge", "Si", "Si", "Si", "Ge", "Ge", "Ge", "Ge", "Ge", "Si", "Ge", "Si", "Si", "Si", "Ge", "Si", "Ge", "Si", "Ge", "Ge", "Si", "Ge", "Si", "Ge", "Si", "Zr", "Ge", "Zr", "Zr", "Zr", "Zr", "H", "H", "H", "H", "H", "H", "Zr", "Zr", "Zr", "Zr", "Zr", "Zr", "H", "H", "H", "H", "H", "H", "Zr", "Zr", "Zr", "Zr", "Zr", "Zr", "H", "H", "H", "H", "H", "H", "Zr", "Zr", "Zr", "Zr", "Zr", "Zr", "H", "H", "H", "H", "H", "H", "Zr", "Zr", "Zr", "Zr", "Zr", "Zr"], "cartesian_positions_angstrom": [[-5.987, 7.384, -17.221], [1.198, 6.459, -17.189], [-0.707, 3.63, -14.73], [-5.748, 7.458, -14.686], [1.502, 4.099, -14.728], [-0.396, 1.399, -14.683], [-3.438, 5.684, -14.654], [-1.112, 5.978, -14.738], [-3.064, 3.213, -14.692], [-2.745, 9.138, -14.622], [-0.346, 7.506, -13.584], [2.671, 5.378, -13.616], [0.617, 2.708, -13.332], [-2.054, 4.575, -13.471], [-4.237, 7.087, -13.254], [-6.47, 5.596, -12.886], [-1.819, 2.127, -12.172], [0.27, 5.172, -12.159], [-4.343, 4.398, -11.911], [-2.127, 8.119, -11.601], [-4.057, 9.507, -11.586], [-5.902, 7.028, -10.062], [-1.915, 1.438, -9.821], [-4.019, 5.531, -9.767], [0.055, 5.603, -9.79], [-3.935, 11.04, -9.764], [-1.971, 6.846, -9.628], [-5.882, 8.278, -7.927], [-1.93, 2.802, -7.864], [0.039, 4.157, -7.875], [-3.938, 4.12, -7.826], [-1.984, 8.292, -7.746], [-3.93, 9.68, -7.795], [-3.93, 5.534, -5.882], [-7.852, 5.551, -5.868], [0.021, 5.534, -5.897], [-1.954, 6.897, -5.834], [-5.884, 6.933, -5.914], [1.963, 6.953, -5.899], [-1.96, 8.317, -3.921], [-5.881, 8.317, -3.921], [-1.96, 2.772, -3.921], [-3.921, 4.158, -3.921], [-3.921, 9.703, -3.921], [0.0, 4.158, -3.921], [-3.921, 5.545, -1.96], [0.0, 0.0, -1.96], [0.0, 5.545, -1.96], [-1.96, 6.931, -1.96], [-5.881, 6.931, -1.96], [1.96, 6.931, -1.96], [-1.96, 8.317, 0.0], [-5.881, 8.317, 0.0], [-1.96, 2.772, 0.0], [-3.921, 4.158, 0.0], [-3.921, 9.703, 0.0], [0.0, 4.158, 0.0], [-3.921, 5.545, 1.96], [-7.841, 5.545, 1.96], [0.0, 5.545, 1.96], [-1.96, 6.931, 1.96], [-5.881, 6.931, 1.96], [1.96, 6.931, 1.96], [-1.96, 8.317, 3.921], [1.96, 2.772, 3.921], [-1.96, 2.772, 3.921], [-3.921, 4.158, 3.921], [-3.921, 9.703, 3.921], [0.0, 4.158, 3.921], [-3.911, 5.53, 5.898], [-7.859, 5.552, 5.865], [0.006, 5.571, 5.869], [-1.962, 6.942, 5.892], [-5.88, 6.909, 5.862], [1.966, 6.969, 5.916], [-3.945, 9.677, 7.788], [0.034, 4.214, 7.832], [1.93, 2.758, 7.8], [-3.918, 4.154, 7.876], [-1.966, 8.337, 7.848], [-1.914, 2.809, 7.913], [0.041, 5.67, 9.748], [-5.937, 6.9, 9.747], [-3.944, 10.989, 9.777], [-1.979, 6.942, 9.785], [-3.936, 5.551, 9.826], [-1.864, 1.497, 9.97], [-3.841, 9.472, 11.702], [1.814, 2.838, 11.67], [0.176, 4.612, 11.866], [-2.116, 7.605, 12.115], [-4.101, 4.813, 12.088], [-1.378, 2.534, 12.292], [2.549, 5.506, 13.641], [0.734, 1.655, 13.579], [0.161, 7.797, 13.568], [-1.875, 5.049, 13.676], [-4.401, 7.242, 13.667], [-2.223, 9.878, 13.777], [1.393, 6.75, 14.869], [-3.143, 6.097, 14.903], [-1.022, 8.749, 14.971], [-0.596, 4.094, 14.918], [-3.821, 10.504, 14.982], [1.678, 4.407, 15.001], [-1.512, 2.661, 15.988], [0.338, 5.452, 16.101], [-4.019, 4.644, 16.146], [-2.109, 7.416, 16.113], [-6.694, 6.378, 16.117], [-4.739, 9.134, 16.157], [-5.764, 7.779, 17.303], [-3.075, 6.025, 17.316], [-0.588, 4.033, 17.263], [-3.768, 10.545, 17.307], [-1.099, 8.772, 17.303], [1.432, 6.843, 17.25], [0.727, 3.127, 18.532], [-4.428, 6.898, 18.572], [-1.82, 5.031, 18.583], [2.731, 5.92, 18.548], [-2.433, 9.664, 18.574], [0.167, 7.774, 18.564], [-5.77, 7.803, 19.82], [-3.118, 5.974, 19.845], [-0.513, 4.09, 19.846], [-3.797, 10.553, 19.822], [-1.135, 8.711, 19.834], [1.456, 6.848, 19.843], [-4.811, 9.206, 20.993], [-2.08, 7.325, 21.008], [0.487, 5.476, 21.029], [-6.731, 6.389, 20.984], [-4.157, 4.602, 20.989], [-1.454, 2.667, 21.008], [-5.741, 7.778, 22.161], [-3.146, 5.974, 22.161], [-0.519, 4.088, 22.182], [-3.796, 10.557, 22.208], [-1.122, 8.708, 22.229], [1.463, 6.875, 22.23], [0.76, 3.092, 23.439], [-4.452, 6.858, 23.478], [-1.844, 5.057, 23.441], [2.795, 5.99, 23.511], [-2.471, 9.602, 23.516], [0.226, 7.829, 23.59]]}}], "notes_on_the_results": {"notes": ["in 2 of its 3 cells the two crystals have mixed, so the interface isn't abrupt: the barrier there is that of the mixed layer found, and not of the contact's own crystal and face, and the interface energy includes the heat of that reaction, as far as this thin cell and short search let it go", "the search could add or remove atoms at the chemical potentials given, as if from a reservoir, and the interface energy includes what that gained; had the two crystals been their only source, with pure elements left over, the same cells would give 0.34 J/m², or less if those elements reacted in turn"]}, "run_times": ["structure search with the learned potential PET-MAD, 3 runs (147 to 188 atoms): 465 to 1,040 s each on 16 vCPUs (AMD EPYC, Intel Xeon).", "r²SCAN relaxation in our DFT code, 3 runs (147 to 188 atoms): 252 to 382 s each on 16 vCPUs (AMD EPYC).", "r²SCAN single point in our DFT code (147 atoms): 458 s on 16 vCPUs (AMD EPYC).", "r²SCAN single point in our DFT code, 2 runs (147 to 188 atoms): 214 to 252 s each on 16 vCPUs (Intel Xeon)."]}